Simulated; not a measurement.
{"formula": "Be4H7F", "space_group": "Pmn2_1", "property": "band gap", "method": {"name": "HSE06, without phonons or spin–orbit coupling, but for the values that name the coupling", "program": "dft"}, "notes": ["HSE06's band edges were sought on its k-mesh, at points where the ground state's bands lie at or near their edges, and where its own levels pointed to a narrower gap. So a place that symmetry doesn't fix is usually taken from those bands, and is only rough.", "Coordinates of k are in the reciprocal axes of the conventional cell."], "values": {"band_gap_eV": 7.16, "gap_type": "indirect", "valence_top_at": "near k = (0, 0.25, 0)", "conduction_bottom_at": "near k = (0.35, 0, 0)", "least_direct_gap_eV": 7.26, "least_direct_gap_at": "near k = (0, 0.21, 0)", "band_gap_with_spin_orbit_eV": 7.16}, "structure": {"cell": {"a": 11.565, "b": 4.475, "c": 4.089}, "sites": [["Be", "4b", 0.0892, 0.0061, 0], ["Be", "4b", 0.248, 0.6664, 0.3091], ["H", "2a", 0, 0.833, 0.8254], ["H", "4b", 0.1435, 0.8086, 0.226], ["H", "4b", 0.1552, 0.149, 0.7491], ["H", "4b", 0.235, 0.6142, 0.6519], ["F", "2a", 0, 0.2101, 0.182]], "relaxed_in": "r²SCAN", "starting_structure": "a calculated one from the Alexandria database"}, "ground_state": {"method": "r²SCAN", "program": "dft", "energy_above_hull_meV_per_atom": 62, "band_gap_eV": 6.42, "magnetic_order": "none"}, "notes_on_the_results": {"notes": ["Spin–orbit coupling doesn't change the gap in r²SCAN on this structure, and so is taken not to change HSE06's."], "on_the_method": {"known_error": "In our tests on 19 halides to which it gave over 6 eV, HSE06 was 2 eV narrower than the measured gap on average."}}, "run_times": {"this_property": ["HSE06 single point with band energies (24 atoms, 36 k-points, bands at 8 k-points): 15 s on 16 vCPUs (Intel Xeon).", "r²SCAN+SOC single point with band energies (24 atoms, 50 k-points, with a search for the band edges over many further k-points): 43 s on 16 vCPUs (Intel Xeon).", "Together these used 15 vCPU-minutes.", "Of these, the runs added for a study of the band edges with spin–orbit coupling (methods run: r²SCAN+SOC) used 11 vCPU-minutes.", "A calculation may also rest on runs that weren't added for it."]}}